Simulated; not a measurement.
{"material": "amorphous Sb₄₃Si₂₀Te₃₇", "nominal_atomic_percent": {"Sb": 43.0, "Si": 20.0, "Te": 37.0}, "how_its_cells_were_made": "A learned potential (a NEP) cooled 6 melts of about 100 atoms (starting temperature 1200 K) at 0.7 K/ps, under 0.3 GPa, and another, PET-MAD, annealed them. VASP, in r²SCAN+rVV10 without spin, then relaxed each glass's atoms and volume at 0 K. The melts were cooled under a load, which was chosen to bring six trial glasses near their measured densities. So fast a quench leaves more disorder than a real glass has, and the composition may really crystallise or unmix.", "cell": "Number 2 of 6. One cell's values scatter about the glass's.", "atoms_in_the_cell": {"Sb": 44, "Si": 20, "Te": 38}, "structure": {"method": "A learned potential's quench, last relaxed in r²SCAN+rVV10 by our DFT code.", "cubic_cell_side_angstrom": 15.04, "positions_angstrom": {"Sb": [[12.42, 2.07, 6.18], [0.45, 13.26, 11.13], [12.59, 7.73, 1.87], [10.01, 1.8, 12.02], [14.84, 14.01, 2.7], [15.03, 11.13, 9.17], [13.98, 4.41, 7.07], [0.37, 6.71, 9.52], [2.88, 5.12, 10.0], [5.09, 9.57, 0.25], [3.44, 2.08, 12.8], [11.46, 9.43, 3.93], [1.76, 11.43, 6.93], [9.97, 3.7, 6.34], [6.25, 12.15, 0.76], [5.11, 1.61, 10.43], [12.69, 8.36, 9.04], [8.07, 6.81, 4.82], [11.01, 11.77, 2.23], [5.81, 7.89, 11.33], [10.97, 12.19, 14.31], [1.41, 0.94, 8.18], [7.21, 5.25, 8.61], [8.37, 14.37, 2.84], [2.1, 14.14, 6.04], [1.42, 4.57, 5.51], [13.49, 1.9, 13.97], [10.97, 7.65, 6.86], [7.99, 10.03, 9.1], [5.58, 5.25, 4.7], [1.83, 9.17, 10.19], [4.92, 4.44, 13.63], [1.93, 2.24, 0.8], [11.2, 8.94, 11.49], [3.75, 0.35, 2.08], [11.44, 5.73, 8.97], [4.38, 14.0, 14.61], [5.79, 11.92, 9.37], [8.18, 8.3, 13.56], [0.53, 9.06, 12.83], [11.18, 5.24, 14.42], [2.41, 10.08, 1.18], [11.88, 14.45, 12.03], [9.27, 11.59, 6.99]], "Si": [[14.69, 7.87, 5.15], [7.54, 5.16, 1.32], [12.6, 0.32, 2.69], [10.86, 3.27, 1.12], [12.69, 3.97, 2.41], [9.82, 5.02, 4.13], [11.66, 1.12, 0.68], [13.38, 2.23, 3.76], [5.5, 4.38, 2.2], [5.39, 12.06, 3.19], [9.58, 10.96, 10.94], [5.73, 2.07, 1.9], [7.72, 7.27, 2.31], [10.41, 13.05, 10.32], [8.66, 14.52, 9.68], [7.71, 1.84, 3.16], [11.97, 5.84, 3.57], [8.99, 3.67, 2.41], [12.94, 6.39, 5.65], [5.88, 8.65, 2.56]], "Te": [[1.29, 3.15, 11.33], [2.87, 14.34, 10.0], [9.79, 1.69, 9.23], [0.88, 2.06, 3.65], [2.19, 12.17, 14.36], [0.25, 7.24, 2.77], [11.78, 4.01, 11.92], [6.62, 1.91, 14.59], [4.87, 10.48, 11.7], [3.49, 5.27, 0.99], [10.85, 14.53, 4.4], [8.28, 5.36, 13.93], [0.41, 0.05, 14.81], [7.72, 13.93, 7.42], [7.02, 10.36, 4.05], [8.38, 11.5, 13.12], [4.13, 7.63, 4.06], [13.64, 11.81, 1.3], [9.69, 14.75, 14.95], [13.87, 10.27, 5.17], [6.79, 3.82, 10.98], [6.93, 14.72, 11.56], [5.23, 7.28, 8.53], [13.71, 0.06, 9.91], [2.93, 11.54, 3.51], [14.39, 13.97, 5.62], [11.61, 12.64, 8.15], [3.14, 3.07, 7.25], [14.23, 4.3, 0.41], [7.51, 2.37, 5.64], [14.41, 6.6, 12.32], [13.28, 10.76, 12.37], [9.4, 8.69, 1.06], [5.97, 14.1, 4.53], [3.36, 6.72, 12.39], [1.63, 7.49, 6.68], [9.1, 6.55, 10.33], [4.41, 10.55, 7.32]]}}, "density": {"method": "The volume that VASP's r²SCAN+rVV10 gave after the learned potential's quench.", "known_error": "It was about 4% under the measured density in 32 chalcogenide glasses and films.", "g_per_cm3": 5.26}, "thermal_conductivity": {"method": "Calculated by the harmonic theory of Allen and Feldman, in r²SCAN+rVV10 without spin, by our plane-wave PAW DFT code. That relaxed the cell's atoms again at its volume, to 0.003 eV/Å, and found its force constants by perturbation theory, at 300 eV and Γ. They were interpolated to 4×4×4 wavevectors. The long-ranged forces of the Born charges are left out in this cell, where the filled and empty levels at that k-point, which may be a defect's, lie within 0.5 eV, and the levels there are smeared by 0.05 eV. A mode's diffusivity sums its couplings to the others by the heat flux, and we gave that sum's delta function a Gaussian's standard deviation of 0.33 meV, which is four spacings of the lower half of the modes. The modes have Bose–Einstein statistics, and the structure is frozen at every temperature. Anharmonicity, the long free paths of sound waves, any electrons' heat and a film's interfaces are left out.", "known_error": "It usually reads low, and it failed its check on changes. For about 35 chalcogenide glasses and films at room temperature, it gave a median of about 0.75 of the measured value, and 0.6 to 1.15 for eight in ten. Most bulk selenides read about 0.7, as did Ge₂Sb₂Te₅, the best-measured film, while one laboratory's films and two Te-rich glasses mostly read high. It followed the changes among bulk Ge–Ga–Se glasses, but among like tellurides it did worse than assuming none. Other temperatures are unchecked, and many such glasses soften or crystallise below 600 K.", "at_300_k_w_per_m_k": 0.122, "along_x_y_and_z_at_300_k_w_per_m_k": [0.122, 0.14, 0.103], "by_temperature_w_per_m_k": {"100 K": 0.114, "150 K": 0.119, "200 K": 0.121, "250 K": 0.121, "300 K": 0.122, "400 K": 0.122, "500 K": 0.123, "600 K": 0.123}}, "run_times": ["r²SCAN+rVV10 relaxation, perturbation theory and Allen–Feldman sums in our DFT code (102 atoms): 2,603 s on 16 vCPUs (AMD EPYC)."]}